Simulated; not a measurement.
{"formula": "Sc4Mn2Ga3C3", "space_group": "C2/c", "property": "plasma frequency and Fermi velocity", "method": {"name": "r²SCAN", "program": "The DFT code and BoltzTraP2 26.3.1", "known_error": "In our tests on 28 metals, its plasma frequencies missed the measured ones by 13% in the median and were mostly too high, most of all in the magnets Fe and FeSn, at 1.7 and 2.6 times the measured."}, "notes": ["BoltzTraP2 interpolated the bands from 3383 irreducible k-points. The sums over the Fermi surface are at 300 K, without spin–orbit coupling. The plasma frequency is Drude's, unscreened. All electrons are taken to have one mean free path λ, which isn't calculated. Correlations that make electrons heavier are left out.", "These are the figures of the magnetic order that is given, and can change much with that order.", "The remaining notes are on the crystal's structure and ground state.", "r²SCAN can give a metal moments that are too large, or that the real one lacks, and can choose the wrong order."], "values": {"plasma_frequency_eV": 2.16, "rms_fermi_velocity_1e5_m_per_s": 3.87, "resistivity_times_mean_free_path_1e-16_ohm_m2": 49.1, "lowest_plasma_frequency_eV": 0.42, "highest_plasma_frequency_eV": 2.67, "resistivity_times_mean_free_path_along_best_axis_1e-16_ohm_m2": 34.0, "resistivity_times_mean_free_path_along_worst_axis_1e-16_ohm_m2": 393}, "structure": {"cell": {"a": 9.531, "b": 5.517, "c": 13.717, "beta": 103.57}, "sites": [["Sc", "8f", 0.116, 0.0776, 0.0944], ["Sc", "8f", 0.2152, 0.0851, 0.4057], ["Mn", "8f", 0.0608, 0.4139, 0.925], ["Ga", "4e", 0, 0.8536, 0.25], ["Ga", "8f", 0.1356, 0.4467, 0.2475], ["C", "4c", 0.25, 0.25, 0], ["C", "8f", 0.0786, 0.2639, 0.4998]], "relaxed_in": "r²SCAN", "starting_structure": "a calculated one from the Open Quantum Materials Database"}, "ground_state": {"method": "r²SCAN", "program": "dft", "energy_above_hull_meV_per_atom": 27, "magnetic_order": "antiferromagnetic"}, "notes_on_the_results": {"notes": ["The plasma frequency is 2.67 eV along b, 2.58 along a and 0.42 normal to the ab plane, with a root mean square of 2.16. On their own k-mesh, these sums have 0.17 states per eV and atom at the Fermi level.", "The resistivity times λ is 34.0 × 10⁻¹⁶ Ω m² along b, 34.2 along a and 393 normal to the ab plane, with a harmonic mean of 49.1."]}, "run_times": {"this_property": ["r²SCAN single point with band energies, 17 runs (24 atoms, 300 k-points, spin-polarised): from 78 s (bands at 70 k-points) to 8.7 min (bands at 483 k-points) on 16 vCPUs, summing to 81 min.", "BoltzTraP2, band interpolation and Boltzmann transport, 4 runs (24 atoms, 18 bands): from 5 s (70 irreducible k-points) to 13 s (1,214 irreducible k-points) on 4 vCPUs (AMD EPYC), summing to 29 s.", "BoltzTraP2, band interpolation and Boltzmann transport (24 atoms, 18 bands, 3,383 irreducible k-points): 31 s on 32 vCPUs (AMD EPYC).", "Together these used 22 vCPU-hours."]}}